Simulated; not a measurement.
{"formula": "Sc6SiTe5", "space_group": "C2/m", "property": "relaxed structure and formation energy", "method": {"name": "r²SCAN", "program": "dft", "known_error": "On compounds other than oxides and halides in our tests, it missed measured formation enthalpies by 0.06 eV per atom and volumes by 1.6% on average. Its competing phases and elements may have used any of our builds. Put on one zero, their energies agreed within 0.13 meV per atom in nine of ten, but about one magnetic run in fifty ended in another state."}, "notes": ["A learned potential took the relaxation's first steps, and DFT finished it. No distortion of lower symmetry was looked for, except any that an order of spins or orbitals brings, so the crystal may be unstable against one.", "The values with spin–orbit coupling rest on a further run, with no atom moved and the spins started along c. All the others leave it out.", "The hull is built from a list of measured and predicted phases of these elements, in the same method. Most of those were relaxed by a learned potential and then loosely by DFT, which in a few left the potential's cell as it was.", "In our tests the cohesive energies of 22 transition metals missed by 0.4 eV per atom on average, and a compound carries its elements' errors in proportion.", "The states at the Fermi level are averaged over about 0.1 eV.", "A label such as Sc1 counts that element's sites, in the structure's order.", "The formation energy is relative to hcp Sc (ferromagnetic in r²SCAN, unlike the real metal; the moments lower that metal by about 40 meV per Sc atom), diamond Si and trigonal Te.", "Our list of phases has no other structure of this formula, so none was compared."], "caution": "Some of these results are doubtful; see the notes after them.", "values": {"formation_energy_eV_per_atom": -1.276, "energy_above_hull_meV_per_atom": 4, "cohesive_energy_eV_per_atom": 4.62, "band_gap_eV": 0.0, "states_at_fermi_level_per_eV_per_atom": 0.62, "unenhanced_sommerfeld_coefficient_mJ_per_K2_per_mol_of_atoms": 1.47, "density_g_per_cm3": 5.21, "volume_Å3_per_atom": 24.85, "magnetic_order": "ferromagnetic", "kind_of_order_is_decided_in_this_method": false, "net_moment_μB_per_formula_unit": 0.98, "formation_energy_with_spin_orbit_eV_per_atom": -1.268, "band_gap_with_spin_orbit_eV": 0.0, "dimensions_of_bonding": 3, "is_polar": false, "nearest_neighbours_Å": {"Sc–Si": 2.62, "Sc–Te": 2.92}, "neighbours": {"Sc1": "1 Si at 2.63 Å, 5 Te (2 at 2.96, 2 at 2.97 and 1 at 3.20 Å) and 4 Sc (2 at 3.68 and 2 at 3.75 Å)", "Sc2": "1 Si at 2.62 Å, 5 Te at 2.92 to 3.15 Å and 4 Sc at 3.68 to 3.75 Å", "Si": "6 Sc (4 at 2.62 and 2 at 2.63 Å) [octahedron]", "Te1": "6 Sc (4 at 2.92 and 2 at 3.20 Å)", "Te2": "6 Sc (2 at 2.95 and 4 at 2.96 Å)", "Te3": "6 Sc (2 at 2.92, 2 at 2.97 and 2 at 3.15 Å)"}, "lowest_mixture_of_other_formulas": [{"formula": "Sc7Te8", "space_group": "P-1", "share_of_atoms": 0.625, "formation_energy_eV_per_atom": -1.411, "structure_is_from": "our own calculations"}, {"formula": "Sc5Si3", "space_group": "P6_3/mcm", "share_of_atoms": 0.222, "formation_energy_eV_per_atom": -0.81, "structure_is_from": "the Materials Project"}, {"formula": "Sc5Te6", "space_group": "P-3m1", "share_of_atoms": 0.153, "formation_energy_eV_per_atom": -1.433, "structure_is_by_analogy": true}], "energy_above_that_mixture_meV_per_atom": 4}, "structure": {"cell": {"a": 7.157, "b": 12.389, "c": 7.135, "beta": 109.5}, "sites": [["Sc", "4i", 0.2188, 0, 0.7675], ["Sc", "8j", 0.2237, 0.1489, 0.2268], ["Si", "2a", 0, 0, 0], ["Te", "2d", 0, 0.5, 0.5], ["Te", "4g", 0, 0.3349, 0], ["Te", "4h", 0, 0.1751, 0.5]], "relaxed_in": "r²SCAN", "before_relaxation": {"source": "a guess, made by putting other elements into another crystal's structure, and relaxing or resizing it with learned potentials", "space_group": "C2/m", "cell": {"a": 7.156, "b": 12.391, "c": 7.15, "beta": 109.3}, "sites": [["Sc", "4i", 0.2197, 0, 0.7654], ["Sc", "8j", 0.224, 0.1493, 0.2253], ["Si", "2a", 0, 0, 0], ["Te", "2d", 0, 0.5, 0.5], ["Te", "4g", 0, 0.335, 0], ["Te", "4h", 0, 0.1759, 0.5]]}}, "notes_on_the_results": {"notes": ["Through its 5 Te, each Sc shares edges with 8 Sc, and corners with 9 Sc (Sc–Te–Sc 77 to 180°). That count leaves out Si.", "The relaxed crystal is itself among the listed phases, one built by analogy with a form of Sc₆SiSe₅.", "The magnetic order is undecided, since the lowest states are too close to rank with confidence. DFT often gives a metal weak moments that the real one lacks, so this one's may not be real.", "Its states at the Fermi level have no value with spin–orbit coupling, since the ground state and the further runs with it and without it don't all have the same net moment, which may or may not be the coupling's doing."]}, "run_times": {"relaxation_and_ground_state": ["The learned potential PET-MAD, first guess at the structure, which DFT may not use (12 atoms): 13 s on 4 vCPUs (Intel Xeon).", "r²SCAN single point, 3 runs (12 atoms): from 13 s (5×5×5 k-mesh, light settings) to 30 s (36 k-points, spin-polarised) on 4 vCPUs (AMD EPYC), summing to 60 s.", "r²SCAN single point, 10 runs: from 9 s (12 atoms, 5×5×5 k-mesh, spin-polarised, light settings) to 20 s (12 atoms, 288 k-points, spin-polarised) on 16 vCPUs (AMD EPYC), summing to 2.2 min.", "r²SCAN relaxation, 3 runs (12 atoms, 135 k-points): from 8 s (4 steps) to 29 s (spin-polarised, 2 steps) on 16 vCPUs (AMD EPYC), summing to 62 s.", "r²SCAN single point with band energies (12 atoms, 288 k-points, bands at 241 k-points, spin-polarised): 45 s on 16 vCPUs (AMD EPYC).", "r²SCAN single point with density of states (12 atoms, 4×4×4 k-mesh, 8×8×8 k-mesh for the density of states, spin-polarised): 19 s on 16 vCPUs (AMD EPYC).", "r²SCAN+SOC single point with density of states (12 atoms, 4×4×4 k-mesh, 8×8×8 k-mesh for the density of states): 4.0 min on 16 vCPUs (AMD EPYC).", "Together these used 2.3 vCPU-hours."]}}